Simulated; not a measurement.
{"series": "Knocking atoms off bare Cu(111), then modified (added Br: 6 in the cell, or 9.1 per nm²), along the normal", "what_changes": "the kicked atoms", "about": "These values are gathered from the members' own records, and the series may have further members that aren't given here. A pair of members is compared in the methods that have both. The methods disagree on it if two put it in opposite orders, each by more than any stated margin, and it's otherwise too close to tell if one is within that margin. Signs are counted likewise. A percentage is null where the mean size is within the margin. Agreement between methods doesn't show that they're right.", "quantities": [{"quantity": "the least kick that takes it off, in eV", "methods_and_checks": ["Molecular dynamics in r²SCAN in VASP, on few k-points, with each threshold found to within 3%. Where surfaces are compared, each has one site, chosen for its few bonds to the host, and beside a foreign atom if any is. It needn't be the easiest site. A group's atoms all get the same velocity, and the threshold for a recoil of just one of them could be quite different. A sample was searched again in other functionals. Three thresholds in r²SCAN were checked against electron-beam damage. A threshold's largest part is the energy to free an atom, which was checked by 24 elements' cohesive energies, without zero-point or spin–orbit terms. In r²SCAN those are a mean of 0.36 eV (6%) off, and the differences between elements 0.51 eV (25%), of which 94% have the right sign. The three thresholds meet the marks that were set beforehand, but those differences miss theirs, of 20%, so a comparison between elemental solids is rough."], "members": [{"member": "Br from atom 64, with 1 bond to Cu", "r²SCAN": 2.89}, {"member": "CuBr from atom 54, with 12 bonds to Br and Cu", "r²SCAN": 6.82}, {"member": "CuBr from atom 55, with 6 bonds to Br and Cu", "note": "The search was stopped unfinished, for want of computing time. A kick of 2.649 eV took the Cu off, as CuBr₂. One of 2.511 eV didn't. Its own record lists doubts."}]}, {"quantity": "the frozen removal energy, in eV", "methods_and_checks": ["In VASP, on few k-points. The energy to take the kicked atoms far away with every atom frozen, theirs and the slab's, as single points on the r²SCAN structure. The slab and the free atoms are each neutral, and each the lowest that a few starting spins led to. The other methods start from r²SCAN's electronic states, and only rVV10 has long-range dispersion. Nothing relaxes, so it's more than a desorption energy. It can't be measured."], "members": [{"member": "Br from atom 64, with 1 bond to Cu", "r²SCAN": 2.35, "r²SCAN+rVV10": 2.49, "PBEsol": 2.56, "RPBE": 1.98}, {"member": "CuBr from atom 54, with 12 bonds to Br and Cu", "r²SCAN": 4.28, "r²SCAN+rVV10": 4.82, "PBEsol": 4.64, "RPBE": 2.44}, {"member": "CuBr from atom 55, with 6 bonds to Br and Cu", "note": "Its own record lists doubts.", "r²SCAN": 1.87, "r²SCAN+rVV10": 2.21, "PBEsol": 2.09, "RPBE": 0.86}], "agreement": {"margin": 0.1, "all methods": {"on_each_member's_sign": {"agree": 3, "disagree": 0}, "on_each_pair's_order": {"agree": 3, "disagree": 0}}, "r²SCAN+rVV10 against r²SCAN": {"on_each_member's_sign": {"agree": 3, "disagree": 0}, "on_each_pair's_order": {"agree": 3, "disagree": 0}, "mean_difference": 0.34, "mean_absolute_difference_as_percent_of_the_mean_size": 12.0, "mean_absolute_difference_in_changes_between_members_as_percent_of_their_mean_size": 16.6}, "PBEsol against r²SCAN": {"on_each_member's_sign": {"agree": 3, "disagree": 0}, "on_each_pair's_order": {"agree": 3, "disagree": 0}, "mean_difference": 0.263, "mean_absolute_difference_as_percent_of_the_mean_size": 9.3, "mean_absolute_difference_in_changes_between_members_as_percent_of_their_mean_size": 6.2}, "RPBE against r²SCAN": {"on_each_member's_sign": {"agree": 3, "disagree": 0}, "on_each_pair's_order": {"agree": 3, "disagree": 0}, "mean_difference": -1.07, "mean_absolute_difference_as_percent_of_the_mean_size": 37.9, "mean_absolute_difference_in_changes_between_members_as_percent_of_their_mean_size": 61.0}}}]}